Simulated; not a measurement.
{"fragment": "AlH3(N(CH3)3)", "formula": "AlC3H12N", "covered_by": "dmap*, 4 in the cell, or 2.2 a nm²", "abbreviations": {"dmap": "1-dimethylamino-2-propoxide, C5H12NO"}, "face": "θ-CuAl₂(001)", "about": "Part of a network of reactions for the thermal atomic layer deposition of CuAl2 on itself. The slab was cut from the crystal at rev-vdW-DF2's lattice (a = 6.044, c = 4.870 Å), and is 7.1 Å thick, with its lowest 55% of atoms held and Al outermost. In rev-vdW-DF2 it had the lowest surface energy of 29 endings of 9 low-index faces that aren't polar, each in its smallest cell, at chemical potentials midway between those of the film's equilibria with its two neighbouring solids. In rev-vdW-DF2's tests of this slab with Cl, CO and an adatom, a finer k-mesh than the energies' moved an energy of adsorption by up to 0.07 eV (5.8%), a wider cell (where the site was the same) by 0.02 eV (1.8%), and more held layers by 0.10 eV (8.0%), where the percentages are of those energies' mean size. The film is taken to be this form of the crystal, though it may grow in another, or be amorphous.", "method": "Plane-wave PAW DFT in our DFT code. rev-vdW-DF2 made the structures and vibrations, from starts that learned potentials proposed, and r²SCAN+rVV10, optB88-vdW and RPBE are single points on those structures. optB88-vdW is close kin to rev-vdW-DF2, so their agreement shows little. RPBE has no dispersion, so it binds large fragments too weakly, to the slab and to each other. A star marks what is adsorbed. Energies are electronic, with no zero-point energy unless they say so. PET-MAD ran with D3 dispersion. The slab is Al80Cu30, with its lowest 60 atoms held, in a cell of 1.83 nm² by 30 Å, with a dipole correction. Its k-mesh is 2×2 shifted for structures and 3×3 for energies, which are extrapolated from a Gaussian smearing of 0.2 eV. Each energy had a search for lower electronic states. rev-vdW-DF2's also tested for a magnet, and the other methods have spin only where it found one. In a bond or a structure the slab's atoms are marked (s) and the layer's (l), and z is from the slab's highest atom under the layer alone. Atoms count as bonded within 1.22 times the sum of their covalent radii plus 0.1 Å, and hollows of different stacking aren't told apart. Wavenumbers are with the slab held still, so by the reduced mass the stretch of a bond to one of its atoms is too low, by up to about half where that atom is much the lighter. The layer is held still too, so the stretch of a heavy atom's bond to one of its light atoms can be several times too low. The layer's copies are spectators, and whatever the equation names is added to them. Every structure has that same count, which stay whole on the slab but are arranged anew, and its energy is taken against the layer alone, as its own search arranged it, which needn't be the lowest way. What is added can squeeze the spectators into the rest of a small cell, which can cost more than on a wide face at this coverage. Only a metal atom that is added, bare or in a complex, may bond to spectators, and not if one of its ligands is their like. Any other bond to one counts as another species, and so as another step. Whether such a layer would form, or last at a process's temperature, isn't tested here.", "the_layer_alone_in_rev-vdW-DF2": {"copies_by_their_bonds": {"N to 1 Al; O to 2 Al": 2, "O to 2 Al": 1, "N to 1 Al; O to 1 Al": 1}, "it_rebuilds_the_face": "It moves atoms of the slab by up to about 0.8 Å."}, "known_errors": ["Against 9 binding energies of H, O and small molecules on Ru, Rh and Ir, derived from measurements, the mean absolute error was 0.33 eV (29% of the mean size) in rev-vdW-DF2, 0.49 (43%) in r²SCAN+rVV10, 0.33 (29%) in optB88-vdW and 0.29 (25%) in RPBE. In rev-vdW-DF2, all of them were too strong. RPBE's error is mostly that of NH₃ and two alkanes, which it binds too weakly or not at all. In rev-vdW-DF2, 7 differences between them of over 0.2 eV (0.61 on average) were 25% off, and 100% had the right sign. So rev-vdW-DF2 missed our pass mark (0.2 eV and 25%, with differences under 50% off and 85% right in sign). Trends between faces are barely tested. No measured case had a halogen, a precursor or a large ligand, or was on Mo or a compound.", "In all 26 whole reactions that were checked against tabulated enthalpies (of metal halides, carbonyls and RuO₄), all four methods put the way from the gaseous precursor to the film too far uphill, by a mean 1.6 to 1.9 eV a molecule (47% to 57% of the mean size). Their spread doesn't show this error, and how it's shared among the steps is unknown.", "That check is of clean faces. Among spectators only two values were checked, water's binding among O on Ru and CO's barrier to burning among O on Rh (with 0.44 of a layer, against the measured 0.5), and the mean absolute error was 0.18 eV (20% of the mean size) in rev-vdW-DF2, 0.33 (37%) in r²SCAN+rVV10, 0.18 (21%) in optB88-vdW and 0.27 (30%) in RPBE. These are too few for a pass.", "A lower arrangement may exist. A fragment that is no step's reactant has seldom had such a start.", "Of 161 random states and tops on covered faces, a search twice as long from another seed found one lower by over 0.1 eV for 29 (18%), by 1.12 eV at most, and only a higher one for 25. It found one for 1 of the 2 that had none.", "In 14 random cases with no spin in the narrower cells, VASP's r²SCAN+rVV10 gave the saddles' heights over their two ends within 0.008 eV of this program's on average (1.0% of their mean size), and 0.04 eV at worst."], "search": "The learned potential PET-MAD relaxed 56 starts, and then 32 changes to the lowest. The starts brought the free molecule down onto the layer or into a hole in it, or took its poses from the clean face, so a lower form may lie behind a barrier. Another learned potential relaxed the lowest again. DFT relaxed 4 of the proposed structures.", "reaction": "AlH3(N(CH3)3)(g) → AlH3(N(CH3)3)*", "its_energy_eV": {"covered": {"rev-vdW-DF2": -0.98, "r²SCAN+rVV10": -1.25, "optB88-vdW": -1.03, "RPBE": 0.57, "range": "1.82 eV, 190% of their mean size (0.27 eV without RPBE)", "signs": "differ, but only by RPBE's"}, "clean": {"rev-vdW-DF2": -1.75, "r²SCAN+rVV10": -2.0, "optB88-vdW": -1.72, "RPBE": -1.04}}, "rise_from_the_clean_face_eV": {"rev-vdW-DF2": 0.77, "r²SCAN+rVV10": 0.75, "optB88-vdW": 0.7, "RPBE": 1.61, "range": "0.91 eV, 95% of their mean size (0.07 eV without RPBE)", "signs": "agree"}, "entrance": "PET-MAD pressed the molecule through the layer onto the slab and lifted it off in several ways, and DFT relaxed only the highest point of the lowest one or two, with the height of its centre held and springs that keep its bonds from stretching far, which can raise it. A point whose layer then moved by over 0.8 Å is passed over, so the easiest way in may be lower. It lay 6.5 Å from the slab, and at -0.17 eV against the free molecule in rev-vdW-DF2. So no clear barrier over the gas was seen, but the potential may hide one further in. The layer moved by up to 0.7 Å in that relaxation, so a point further in may lie higher.", "in_rev-vdW-DF2": {"bonded": "Al to 4 Al and 1 Cu; H to 1 Al (×3); Al to a spectator's O", "bonded_on_the_clean_face": "Al to 4 Al and 1 Cu; H to 1 Al (×3)", "bonds_to_the_slab_Å": {"Al1–Cu(s)": [2.67], "Al1–Al(s)": [2.8, 2.83, 2.85, 2.87], "H15–Al(s)": [1.8], "H16–Al(s)": [1.85], "H17–Al(s)": [1.73]}, "own_bonds_Å": {"Al1–N6": 2.4, "C2–N6": 1.47, "N6–C7": 1.48, "N6–C11": 1.48, "Al1–H15": 1.76, "Al1–H16": 1.75, "Al1–H17": 1.75}, "bader_charge_e": -0.32, "bader_charges_e": {"Al1": 2.2, "C2": 0.31, "N6": -1.03, "C7": 0.29, "C11": 0.29}, "work_function_eV": {"the_layer_alone": 2.15, "with_it": 1.7}, "wavenumbers_cm-1": "67 79 80 116 185 190 215 257 288 297 341 345 418 435 456 604 718 761 804 988 997 1002 1029 1078 1082 1131 1158 1191 1199 1229 1231 1252 1379 1383 1416 1420 1431 1431 1441 1453 1458 1462 2875 2876 2884 2980 2988 2993 3020 3035 3045", "to_the_nearest_spectators_Å": ["Al1–O(l) 1.90", "H9–H(l) 2.14", "H16–H(l) 2.17"], "structure_Å": "Al1 0.00 0.00 1.35; C2 -0.07 -0.35 4.75; H3 0.07 -1.43 4.60; H4 0.90 0.14 4.86; H5 -0.64 -0.21 5.69; N6 -0.81 0.21 3.60; C7 -2.13 -0.44 3.56; H8 -2.71 -0.20 4.47; H9 -2.68 -0.10 2.67; H10 -2.00 -1.53 3.48; C11 -0.98 1.66 3.80; H12 -1.55 1.86 4.73; H13 -1.51 2.09 2.94; H14 0.01 2.14 3.87; H15 -0.78 -1.58 1.43; H16 0.73 1.59 1.42; H17 -1.57 0.79 1.27; Cu(s) 0.09 -0.01 -1.32; Al(s) -1.80 1.40 -0.34; Al(s) 1.38 1.88 -0.30; Al(s) -1.26 -1.90 -0.28; Al(s) 1.98 -1.29 -0.28; O(l) 1.69 -0.83 1.59; H(l) -4.66 0.70 2.53; H(l) 2.06 3.24 1.92"}, "notes": ["Some of the clean face's values are from a cell of another width."], "notes_on_the_results": {"doubts": ["AlH3(N(CH3)3)*, with the layer, moves an atom of the slab by about 0.87 Å, so it doesn't simply lie on the face as that was cut."]}, "run_times": ["a search for a fragment's layers with the learned potential PET-MAD (300 atoms): 11,188 s on 16 vCPUs (AMD EPYC).", "anneals by molecular dynamics, and relaxations with a learned potential, and not DFT (186 atoms): 157 s on one shared H100.", "relaxations with a learned potential, and not DFT, 2 runs (186 to 203 atoms): 2 s each on one shared H100.", "rev-vdW-DF2 relaxation of a slab in our DFT code, 8 runs (186 to 203 atoms): 207 to 2,521 s each on 16 vCPUs (AMD EPYC, Intel Xeon).", "rev-vdW-DF2 single point on a slab in our DFT code, with a search for lower electronic states, 3 runs (186 atoms): 49 to 308 s each on 16 vCPUs (AMD EPYC).", "a search for a fragment's poses with the learned potential PET-MAD (127 atoms): 2,120 s on 16 vCPUs (Intel Xeon).", "a search for a fragment's poses among spectators with the learned potential PET-MAD (203 atoms): 2,915 s on 16 vCPUs (Intel Xeon).", "a run of our DFT code that needed more memory, 2 runs (186 atoms): 304 to 440 s each on 16 vCPUs (AMD EPYC, Intel Xeon).", "rev-vdW-DF2 single point on a slab in our DFT code, with a search for lower electronic states, 4 runs (186 to 203 atoms): 162 to 304 s each on 32 vCPUs (AMD EPYC, Intel Xeon).", "r²SCAN+rVV10 single point on a slab in our DFT code, with a search for lower electronic states, 2 runs (186 atoms): 310 to 386 s each on 16 vCPUs (AMD EPYC, Intel Xeon).", "optB88-vdW single point on a slab in our DFT code, with a search for lower electronic states, 2 runs (186 atoms): 148 to 190 s each on 16 vCPUs (AMD EPYC).", "RPBE single point on a slab in our DFT code, with a search for lower electronic states, 2 runs (186 atoms): 150 to 217 s each on 16 vCPUs (Intel Xeon).", "rev-vdW-DF2 force constants of an adsorbate by finite differences in our DFT code, 3 runs (203 atoms): 1,560 to 3,068 s each on 16 vCPUs (Intel Xeon).", "r²SCAN+rVV10 single point on a slab in our DFT code, with a search for lower electronic states, 2 runs (203 atoms): 169 to 285 s each on 32 vCPUs (AMD EPYC, Intel Xeon).", "optB88-vdW single point on a slab in our DFT code, with a search for lower electronic states, 2 runs (203 atoms): 92 to 101 s each on 32 vCPUs (AMD EPYC, Intel Xeon).", "RPBE single point on a slab in our DFT code, with a search for lower electronic states, 2 runs (203 atoms): 54 to 152 s each on 32 vCPUs (AMD EPYC, Intel Xeon).", "rev-vdW-DF2 relaxation with a molecule's height held in our DFT code, with the learned potential PET-MAD choosing the steps, 2 runs (203 atoms): 343 to 470 s each on 16 vCPUs (AMD EPYC, Intel Xeon)."]}